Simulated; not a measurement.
{"formula": "BiInO3", "space_group": "Pna2_1", "property": "vacancy", "of": {"defect": "In vacancy", "ends_as": "Bi on In's site beside a vacancy of Bi", "charge": 0}, "method": {"name": "r²SCAN supercell, relaxed in a fixed cell", "program": "dft", "known_error": "In 25 pure metals the vacancy's energy was 0.3 eV from the measured one on average and up to 1.1 eV off, and five vacancies other than O's in compounds with a gap were 0.2 to 1.1 eV too low; no alloy or metallic compound was checked, and of magnetic compounds only two oxides, whose O vacancies were 0.3 and 0.9 eV too high."}, "notes": ["It is in a supercell of 80 atoms that repeats every 11.2 Å.", "In the compound the chemical potential of In is at most its element's, and wherever it is lower, the vacancy costs less by as much.", "Only the neutral defect was calculated, though in a crystal with a gap a charged one may cost less.", "The values leave out spin–orbit coupling.", "The remaining notes are on the crystal's structure and ground state.", "With spin–orbit coupling a gap in r²SCAN is usually too narrow, so it needn't be nearer the real one than the gap without."], "caution": "Some of these results are doubtful; see the notes after them.", "structure": {"cell": {"a": 5.965, "b": 5.624, "c": 8.436}, "sites": [["Bi", "4a", 0.062, 0.0049, 0], ["In", "4a", 0.0023, 0.5023, 0.2208], ["O", "4a", 0.0457, 0.611, 0.4619], ["O", "4a", 0.1671, 0.163, 0.2254], ["O", "4a", 0.2045, 0.197, 0.6427]], "relaxed_in": "r²SCAN", "starting_structure": "a calculated one from the Materials Project"}, "values": {"formation_energy_with_its_atom_put_in_its_element_eV": 6.08, "the_same_with_no_atom_moved_eV": 9.54, "element_as": "tetragonal In (space group I4/mmm)", "change_of_net_moment_muB": 1.0}, "ground_state": {"method": "r²SCAN", "program": "dft", "energy_above_hull_meV_per_atom": 29, "magnetic_order": "none"}, "notes_on_the_results": {"notes": ["Relaxing moves the nearest atoms: 6 O by 0.02 to 0.12 Å inwards. That counts only the distance from the site, and the whole move is up to 0.56 Å. One Bi atom moves into the empty site and leaves its own, so the defect is an antisite beside a vacancy of Bi. The distances that shorten by 0.4 Å or more, to under 3.6 Å, are 1 Bi–O from 2.53 to 2.08 Å, 1 Bi–O from 4.89 to 2.15 Å, 1 Bi–O from 4.68 to 2.15 Å, 1 Bi–O from 4.49 to 2.18 Å, 2 Bi–Bi from 4.10 to 3.47 Å, 1 Bi–O from 3.42 to 2.88 Å and 2 more, which may include new bonds.", "The crystal's gap in r²SCAN is 3.47 eV, and the vacancy leaves 1.0 empty states in it, about 0.5 eV above the valence band, and 2.0 empty states in it, about 1.9 eV above the valence band.", "Many real oxides, nitrides and halides trap a hole on one or two anions beside a cation's vacancy, and a functional without exact exchange tends to spread it. So such a vacancy's empty levels may lie much deeper in the gap, and nothing here shows that it is a shallow acceptor.", "One Bi lies 6.8 Å away, about as far as the supercell reaches, yet its bond to one O, which is 6.1 Å from the defect, goes from 2.53 to 2.37 Å. So the distortion may be that of the defect and its copies together, and a lone one's may differ. Those distances are from the nearer of the moved atom's old and new sites. A learned potential (PET-OMat) gave DFT its first guess, and found no other low minimum by pushing the atoms around this vacancy. Four further starting structures for DFT had a new bond between two of the vacancy's anions. Those gave no clearly lower form. The potential also relaxed nearby atoms of other elements into the empty site. Only its lowest result was a further starting structure for DFT, with one Bi moved in from 3.2 Å away. That led to the lowest form. No run began with a new bond between the anions around the site that the Bi left, which might lower the form with the moved Bi. A form with the site still empty could persist behind a barrier, which wasn't calculated. Such a search can miss a still lower form. Also relaxed: the same site from its first guess, 0.35 eV higher (its largest move is Bi's 0.88 Å and its shortest new contact is Bi–O at 2.14 Å); the same site from the undistorted crystal, 0.94 eV higher (its largest move is Bi's 0.60 Å and its shortest new contact is Bi–O at 2.10 Å); the same site from a starting structure with bonded anions, 1.47 eV higher (its largest move is O's 2.05 Å and its shortest new contact is O–O at 1.35 Å); the same site from a starting structure with bonded anions, 1.75 eV higher; the same site from a starting structure with bonded anions, 1.77 eV higher; the same site from a starting structure with bonded anions, 2.05 eV higher. Part of that comparison is only on the relaxation's coarser k-points.", "The remaining notes are on the crystal's structure and ground state.", "Without spin–orbit coupling, a wide gap in r²SCAN of an oxide of Bi is typically within about 10% of the measured edge of absorption."]}, "run_times": {"this_property": ["The learned potential PET-OMat, relaxations of a supercell with a vacancy (79 atoms, 1 defect position): 1.7 min on 16 vCPUs (AMD EPYC).", "r²SCAN relaxation in a fixed cell, 15 runs (8 k-points): from 39 s (80 atoms, 6 steps) to 6.1 min (79 atoms, spin-polarised, 6 steps) on 16 vCPUs, summing to 40 min.", "r²SCAN single point, 15 runs (79 atoms, spin-polarised): from 35 s (8 k-points) to 2.0 min (16 k-points) on 16 vCPUs, summing to 16 min.", "r²SCAN single point, 7 runs: from 12 s (20 atoms, 32 k-points) to 12 min (79 atoms, 8 k-points, spin-polarised) on 4 vCPUs, summing to 34 min.", "Together these used 18 vCPU-hours.", "Its runs, timed or not, include those on the perfect crystal, but not any shared ones behind its element's energy.", "Besides those, the learned potential PET-OMat, relaxations with an atom of another element moved into the empty site: 7 min on 16 vCPUs (Intel Xeon), for 64 vacancies at once."]}}